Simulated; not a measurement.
{"formula": "ScPd3Cu2", "space_group": "Cmmm", "property": "optical response and colour of a metal", "method": {"name": "r²SCAN", "program": "dft", "known_error": "In our tests on 21 metals, its reflectance near 633 nm missed the measured one by 4 percentage points in the median, but by 19 to 28 in copper, TiN and AuAl₂, and in an earlier test by 38 in VN."}, "notes": ["The spectrum is that of independent particles, without local fields or spin–orbit coupling. The free electrons' damping isn't calculated, but taken as 0.1 eV. The transitions between bands are smeared by 0.1 eV, and their lifetimes, which would smooth peaks and dips, are left out.", "A reflectance is a flat surface's at normal incidence, and the colour is that of its mirror reflection in daylight. They and ε are means over polarisations. The film is free-standing and has that mean ε, and the sunlight is AM1.5G. The sphere is far smaller than the wavelength, and a value for a range is a mean over photon energy. The dip is the lowest clear local minimum from 390 to 750 nm, and its place is only rough.", "r²SCAN puts the filled d bands of Cu too high, so any transitions from them begin too low, in a true metal by some tenths of an eV.", "The lowest plasmon is taken as the first energy at which ε₁ rises through zero with an ε₂ under 2, or under 5 if that zero is sharp."], "structure": {"cell": {"a": 4.411, "b": 13.178, "c": 5.994}, "sites": [["Sc", "4i", 0, 0.1576, 0], ["Pd", "4k", 0, 0, 0.2686], ["Pd", "8n", 0, 0.335, 0.2596], ["Cu", "2b", 0.5, 0, 0], ["Cu", "2c", 0.5, 0, 0.5], ["Cu", "4j", 0, 0.1713, 0.5]], "relaxed_in": "r²SCAN", "starting_structure": "a calculated one from the Alexandria database"}, "values": {"unscreened_plasma_energy_of_free_electrons_eV": 3.4, "least_unscreened_plasma_energy_over_polarisations_eV": 2.85, "polarisation_of_plasmon_and_onset": "along a", "lowest_plasmon_eV": null, "interband_onset_eV": null, "reflectance_percent": {"450 nm": 48, "550 nm": 56, "633 nm": 58, "650 nm": 58}, "permittivity_at_633_nm": {"ε1": -3.5, "ε2": 21}, "dip_in_reflectance": {"wavelength_nm": 410, "reflectance_percent": 47}, "interband_ε2": {"0.5 eV": 89, "0.75 eV": 51, "1 eV": 37, "1.25 eV": 29, "1.5 eV": 25, "2 eV": 21, "3 eV": 13, "5 eV": 6.7}, "plasmonic_quality_−ε1/ε2_at_633_nm": 0.16, "colour_CIELAB": {"L*": 79, "a*": 0, "b*": 7, "C*": 7}, "sunlight_absorbed_by_an_opaque_piece_percent": 40, "daylight_through_a_10_nm_film_percent": 25, "width_of_hyperbolic_range_eV": 0.0, "absorption_of_a_small_sphere_in_water_um2_per_um3": {"400 to 700 nm": 17, "700 to 1350 nm": 5.1}, "mean_interband_ε2_from_800_to_2500_nm": 42}, "ground_state": {"method": "r²SCAN", "program": "dft", "energy_above_hull_meV_per_atom": 101, "magnetic_order": "none"}, "notes_on_the_results": {"notes": ["The free electrons' plasma energy is 3.40 eV (4.2 along a, 3.0 along b and 2.9 along c). The plasmon is given for light polarised along a, where the crystal conducts best. That polarisation's ε₁ first rises through zero at 2.54 eV, but with an ε₂ of 13 that is too damped to count as a plasmon. That polarisation has no plasmon up to 24 eV.", "For light polarised along a, the ε₂ of the transitions between bands is already over 1 at 0.3 eV, the lowest energy that is looked at, so no onset is given.", "At 633 nm, depending on the polarisation, it reflects 56% along a, 62% along b and 57% along c, a contrast of 6 points.", "The absorption of a small sphere of it in water has no strong, clear peak between 0.5 and 5 eV, but rises to 76 μm² per μm³ by 5 eV. The sphere's plasmon needs ε₁ near −3.5 and a small ε₂.", "From 2.55 eV to 3.48 eV, ε₁ is negative for one polarisation and positive for another, and that is the widest of several such stretches. But to count as hyperbolic it has to be larger in size than ε₂ in both, and no such range is 0.05 eV wide. Within that stretch it comes nearest at 3.08 eV, where ε is 0.79 + 13i along a, 2.0 + 13i along b and −2.4 + 14i along c."]}, "run_times": {"this_property": ["r²SCAN single point with independent-particle optics (12 atoms, 360 k-points, 180-point k-mesh for the optics, 199 bands, k·p interpolation between the k-points): 5.0 min on 4 vCPUs (Intel Xeon)."]}}